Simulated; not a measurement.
{"material": "amorphous Sb₄₅Ge₂₅Te₁₆Se₁₄", "nominal_atomic_percent": {"Ge": 25.0, "Sb": 45.0, "Se": 14.0, "Te": 16.0}, "how_its_cells_were_made": "A learned potential (a NEP) cooled 6 melts of about 100 atoms (starting temperature 1200 K) at 0.7 K/ps, under 0.3 GPa, and another, PET-MAD, annealed them. VASP, in r²SCAN+rVV10 without spin, then relaxed each glass's atoms and volume at 0 K. The melts were cooled under a load, which was chosen to bring six trial glasses near their measured densities. So fast a quench leaves more disorder than a real glass has, and the composition may really crystallise or unmix.", "cell": "Number 6 of 6. One cell's values scatter about the glass's.", "atoms_in_the_cell": {"Ge": 25, "Sb": 46, "Se": 14, "Te": 16}, "structure": {"method": "A learned potential's quench, last relaxed in r²SCAN+rVV10 by our DFT code.", "cubic_cell_side_angstrom": 14.627, "positions_angstrom": {"Ge": [[4.07, 3.64, 5.14], [0.24, 9.81, 7.31], [6.91, 4.61, 3.23], [12.34, 14.25, 5.63], [1.0, 13.83, 13.58], [9.42, 1.69, 3.73], [5.67, 14.02, 3.75], [14.26, 4.8, 12.36], [9.37, 3.03, 0.49], [4.04, 6.93, 4.32], [5.43, 10.37, 4.94], [3.97, 9.72, 6.93], [12.97, 1.8, 6.7], [10.23, 10.63, 11.72], [2.72, 13.68, 0.87], [9.17, 4.76, 2.27], [10.35, 6.85, 1.74], [7.71, 12.79, 7.36], [4.65, 8.92, 3.09], [0.02, 2.23, 12.38], [10.95, 12.32, 9.96], [0.46, 13.22, 4.11], [11.63, 9.15, 8.64], [10.44, 1.7, 9.69], [2.21, 12.15, 2.77]], "Sb": [[13.62, 0.81, 14.5], [3.3, 11.6, 10.96], [5.0, 1.86, 14.39], [2.22, 9.53, 2.15], [9.7, 14.53, 5.72], [8.25, 13.99, 12.79], [14.59, 2.62, 4.71], [13.05, 14.51, 3.04], [5.41, 13.89, 0.9], [5.58, 4.89, 10.5], [12.0, 5.33, 6.98], [4.43, 6.09, 14.08], [13.02, 7.61, 13.01], [0.23, 5.06, 6.27], [10.39, 6.76, 13.72], [3.64, 1.31, 3.84], [7.45, 8.91, 8.45], [2.54, 4.97, 3.35], [13.53, 13.03, 9.54], [0.8, 4.88, 0.23], [10.09, 2.37, 7.14], [6.79, 2.29, 10.13], [0.96, 3.91, 8.82], [8.95, 8.99, 2.57], [6.05, 5.67, 5.55], [6.45, 8.08, 1.32], [12.86, 0.95, 10.66], [14.43, 7.54, 0.83], [4.8, 4.17, 1.6], [12.73, 10.48, 12.98], [12.73, 6.42, 2.85], [4.14, 8.87, 11.6], [4.6, 0.54, 9.64], [8.92, 14.17, 10.0], [13.06, 3.83, 1.58], [11.47, 4.04, 13.77], [7.63, 2.25, 13.22], [13.52, 11.84, 5.79], [3.28, 4.19, 12.14], [6.49, 10.51, 14.32], [7.24, 2.94, 7.39], [0.4, 11.88, 11.77], [1.67, 0.47, 5.71], [9.96, 4.19, 10.72], [2.29, 7.78, 6.17], [11.56, 12.28, 1.95]], "Se": [[1.96, 0.85, 12.04], [10.44, 3.83, 4.1], [6.69, 9.44, 11.95], [0.84, 8.94, 4.34], [13.8, 9.55, 9.54], [11.79, 7.94, 6.6], [0.01, 1.41, 8.49], [13.6, 11.2, 0.71], [6.23, 11.2, 8.52], [7.08, 2.26, 3.89], [10.01, 0.96, 1.54], [10.55, 11.15, 7.85], [3.88, 12.41, 4.52], [10.37, 8.49, 10.54]], "Te": [[12.53, 5.1, 9.78], [6.96, 5.61, 12.92], [7.58, 11.85, 4.64], [9.44, 10.08, 14.6], [2.31, 11.49, 8.01], [3.53, 3.44, 7.76], [5.72, 0.02, 7.0], [3.34, 10.59, 13.87], [1.61, 6.29, 11.2], [11.47, 14.28, 13.01], [11.69, 10.49, 4.09], [7.52, 8.36, 5.64], [4.81, 7.81, 8.65], [5.45, 13.71, 11.99], [1.88, 1.5, 1.54], [8.59, 5.35, 8.52]]}}, "density": {"method": "The volume that VASP's r²SCAN+rVV10 gave after the learned potential's quench.", "known_error": "It was about 4% under the measured density in 32 chalcogenide glasses and films.", "g_per_cm3": 5.61}, "thermal_conductivity": {"method": "Calculated by the harmonic theory of Allen and Feldman, in r²SCAN+rVV10 without spin, by our plane-wave PAW DFT code. That relaxed the cell's atoms again at its volume, to 0.003 eV/Å, and found its force constants by perturbation theory, at 300 eV and Γ. They were interpolated to 4×4×4 wavevectors. The long-ranged forces of the Born charges are left out in this cell, where the filled and empty levels at that k-point, which may be a defect's, lie within 0.5 eV, and the levels there are smeared by 0.05 eV. A mode's diffusivity sums its couplings to the others by the heat flux, and we gave that sum's delta function a Gaussian's standard deviation of 0.34 meV, which is four spacings of the lower half of the modes. The modes have Bose–Einstein statistics, and the structure is frozen at every temperature. Anharmonicity, the long free paths of sound waves, any electrons' heat and a film's interfaces are left out.", "known_error": "It usually reads low, and it failed its check on changes. For about 35 chalcogenide glasses and films at room temperature, it gave a median of about 0.75 of the measured value, and 0.6 to 1.15 for eight in ten. Most bulk selenides read about 0.7, as did Ge₂Sb₂Te₅, the best-measured film, while one laboratory's films and two Te-rich glasses mostly read high. It followed the changes among bulk Ge–Ga–Se glasses, but among like tellurides it did worse than assuming none. Other temperatures are unchecked, and many such glasses soften or crystallise below 600 K.", "at_300_k_w_per_m_k": 0.158, "along_x_y_and_z_at_300_k_w_per_m_k": [0.159, 0.155, 0.161], "by_temperature_w_per_m_k": {"100 K": 0.147, "150 K": 0.154, "200 K": 0.156, "250 K": 0.158, "300 K": 0.158, "400 K": 0.159, "500 K": 0.159, "600 K": 0.159}}, "run_times": ["r²SCAN+rVV10 relaxation, perturbation theory and Allen–Feldman sums in our DFT code (101 atoms): 1,089 s on 16 vCPUs (AMD EPYC)."]}